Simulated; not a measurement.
{"material": "amorphous Hf₇₂La₂₀Al₈ oxide", "family": "amorphous high-κ oxides", "design": {"base": "Hf", "second": "La", "second_percent": 20, "third": "Al", "third_percent": 8, "fourth": null, "fourth_percent": 0, "nitrogen": 0}, "nominal_atomic_percent": {"Al": 2.8, "Hf": 25.17, "La": 6.99, "O": 65.03}, "method": "One cell of this glass, which learned potentials quenched from the melt and DFT then relaxed. One cell's values scatter about the glass's. Springs kept the hot anions from pairing. So fast a quench leaves more disorder than a real glass has, and the composition may really crystallise or unmix. VASP then calculated the cells in r²SCAN+rVV10 at one k-point, without spin. A cell counts as relaxed if no force is over 0.15 eV/Å. A learned potential proposes how the ions follow a strain or a field, and directions in which it slides are pinned. That can leave one cell's modulus a fifth too high. The moduli are Voigt's averages, an upper bound. Neighbours are counted within 1.32 times the cation's usual distance to its three nearest anions, and their means are over the cations. The mean bond length averages each kind of bond's median. The formation energy is from the elements' crystals and molecules, whose runs had their own cutoff and k-meshes, with no correction. The electrons' responses are plain r²SCAN's. The spectrum is of independent electrons on a finer mesh, with the empty bands raised by HSE06's shift. Tauc's line is fitted where α is 30,000 to 200,000 per cm, and no gap is given where it ends well below the cells' lowest transitions. The index is at 633 nm, from ε∞ in a finite field, with that spectrum's dispersion.", "check_against_measurements": {"summary": "Against measurements on dense films and bulk glasses of oxides and oxynitrides, this method's mean error, and its root-mean-square error in a change, were: density 1% low and 5% (45 cases); Young's modulus 18% low and 21% (29 cases); index 1% high and 3% (34 cases); dielectric constant κ 3% low and 37% (76 cases); Tauc gap 13% low and 23% (31 cases, and 1 with no value). Over amorphous materials of all sorts, they were 1% high and 2% for 50 bond lengths, and 1% high and 13% for 53 coordination numbers. No formation energy or thermal conductivity was compared.", "properties": {"density": {"bar": "met", "least_change_taken_as_resolved": "12%"}, "Young's modulus": {"bar": "missed, with an error in a change of 21% (23% among films), against a bar of 11% and 64% for predicting no change", "least_change_taken_as_resolved": "26%"}, "refractive index": {"bar": "missed, with an error in a change of 4.1% among films, against a bar of 3.5% and 19% for predicting no change", "least_change_taken_as_resolved": "7%"}, "dielectric constant κ": {"bar": "missed, with an error in a change of 37% (45% among films), against a bar of 15% and 90% for predicting no change", "least_change_taken_as_resolved": "57%"}, "Tauc gap": {"bar": "missed, with an error in a change of 23%, against a bar of 9% and 39% for predicting no change", "least_change_taken_as_resolved": "26%"}, "mean bond length": {"bar": "missed, with an error in a change of 2.7% among films, against a bar of 2% and 22% for predicting no change", "least_change_taken_as_resolved": "4%"}, "mean coordination number": {"bar": "missed, with an error in a change of 13% (15% among films), against a bar of 10% and 69% for predicting no change", "least_change_taken_as_resolved": "17%"}}}, "atoms_in_the_cell": {"Al": 3, "Hf": 25, "La": 7, "O": 65}, "density_g_per_cm3": 8.296, "youngs_modulus_gpa": 137.466, "mean_coordination": 6.2, "mean_bond_length_angstrom": 2.18, "formation_energy_ev_per_atom": -3.71, "static_dielectric_constant": 18.01, "refractive_index": 2.048, "tauc_gap_ev": 5.483, "bulk_modulus_gpa": 135.191, "shear_modulus_gpa": 51.659, "electronic_dielectric_constant": 4.081, "hse06_gap_between_levels_at_gamma_ev": 5.391, "failures": [], "structure_from_the_learned_potential": {"cubic_cell_side_angstrom": 10.975, "positions_angstrom": {"Al": [[6.213, 1.005, 6.13], [4.967, 8.207, 1.131], [4.049, 6.035, 9.895]], "Hf": [[3.425, 10.442, 4.459], [8.76, 9.375, 0.088], [9.317, 7.946, 3.848], [1.842, 2.457, 9.354], [2.266, 1.539, 1.529], [7.551, 1.55, 9.337], [8.799, 10.572, 6.001], [9.569, 0.111, 2.843], [6.895, 6.698, 9.914], [9.907, 5.959, 0.842], [2.064, 4.826, 1.303], [6.844, 5.948, 2.932], [3.97, 0.063, 10.072], [9.927, 2.655, 0.879], [10.885, 0.078, 9.303], [0.172, 4.774, 4.058], [6.318, 9.028, 4.426], [4.711, 3.447, 8.173], [6.196, 9.668, 8.138], [7.845, 3.037, 4.014], [5.882, 0.357, 1.73], [9.907, 3.876, 8.66], [3.057, 8.666, 8.076], [3.392, 6.964, 3.67], [1.123, 8.311, 5.52]], "La": [[5.904, 3.603, 0.78], [9.662, 7.747, 8.025], [0.892, 1.653, 5.991], [4.129, 3.451, 4.525], [1.578, 8.992, 1.113], [6.045, 6.24, 6.514], [1.821, 5.423, 7.29]], "O": [[6.08, 0.194, 9.813], [7.663, 1.24, 5.128], [5.45, 5.367, 8.998], [1.352, 0.833, 8.119], [10.56, 2.042, 9.863], [9.663, 4.404, 10.606], [2.948, 1.303, 4.931], [7.828, 10.584, 1.489], [1.055, 8.009, 7.518], [5.182, 10.275, 3.234], [6.105, 2.932, 9.513], [10.802, 6.701, 4.567], [7.414, 9.043, 6.474], [7.246, 0.39, 7.467], [8.263, 9.793, 4.025], [1.377, 3.193, 0.279], [0.818, 6.473, 0.699], [8.965, 7.285, 10.633], [5.064, 8.012, 7.738], [6.693, 4.562, 4.723], [0.671, 3.296, 7.843], [4.806, 7.863, 4.865], [4.788, 9.89, 0.678], [4.193, 4.724, 6.555], [2.788, 3.219, 2.466], [10.047, 8.788, 5.633], [1.487, 3.848, 5.212], [5.074, 7.395, 10.553], [2.488, 9.708, 6.158], [1.966, 0.698, 10.651], [7.782, 6.362, 8.127], [9.616, 3.711, 4.725], [3.726, 1.83, 8.971], [5.335, 10.524, 5.64], [10.76, 4.279, 2.062], [10.443, 5.652, 7.946], [2.936, 4.164, 8.947], [8.475, 2.794, 8.0], [1.942, 5.631, 3.138], [7.638, 4.17, 2.365], [0.072, 0.973, 1.602], [2.905, 6.811, 8.87], [4.825, 5.548, 3.175], [4.314, 1.444, 0.796], [10.058, 9.101, 2.167], [2.134, 8.748, 3.781], [2.544, 10.911, 2.595], [2.421, 6.789, 5.502], [3.412, 7.697, 1.764], [8.977, 1.968, 2.605], [5.3, 2.399, 6.501], [4.303, 10.326, 8.211], [10.034, 10.588, 7.557], [6.023, 2.053, 2.866], [7.334, 8.76, 9.614], [8.882, 0.006, 9.913], [10.721, 9.338, 10.394], [2.675, 9.355, 9.91], [6.231, 7.955, 2.375], [8.968, 6.49, 2.509], [3.764, 5.066, 0.368], [8.054, 2.306, 0.176], [7.521, 7.22, 4.515], [10.308, 0.36, 4.687], [6.897, 5.76, 0.686]]}}, "structure_relaxed_by_dft": {"cubic_cell_side_angstrom": 10.948, "positions_angstrom": {"Al": [[6.195, 0.996, 6.117], [4.952, 8.19, 1.121], [4.06, 6.027, 9.855]], "Hf": [[3.416, 10.413, 4.427], [8.738, 9.346, 0.118], [9.299, 7.919, 3.852], [1.833, 2.468, 9.314], [2.236, 1.542, 1.511], [7.517, 1.527, 9.326], [8.785, 10.541, 6.001], [9.535, 0.099, 2.84], [6.904, 6.685, 9.897], [9.878, 5.919, 0.859], [2.068, 4.825, 1.289], [6.841, 5.927, 2.917], [3.936, 0.064, 10.031], [9.856, 2.648, 0.89], [10.872, 0.088, 9.312], [0.183, 4.76, 4.043], [6.307, 9.017, 4.404], [4.702, 3.446, 8.149], [6.185, 9.626, 8.118], [7.83, 3.019, 4.007], [5.855, 0.369, 1.695], [9.871, 3.866, 8.645], [3.06, 8.649, 8.026], [3.389, 6.939, 3.658], [1.116, 8.289, 5.492]], "La": [[5.867, 3.6, 0.792], [9.678, 7.771, 8.065], [0.879, 1.665, 5.961], [4.106, 3.454, 4.511], [1.576, 8.954, 1.097], [6.089, 6.213, 6.486], [1.808, 5.426, 7.278]], "O": [[6.067, 0.166, 9.835], [7.644, 1.222, 5.114], [5.464, 5.341, 8.981], [1.331, 0.839, 8.082], [10.53, 2.065, 9.838], [9.583, 4.384, 10.587], [2.937, 1.301, 4.895], [7.792, 10.543, 1.508], [1.06, 7.997, 7.488], [5.173, 10.269, 3.216], [6.07, 2.895, 9.496], [10.771, 6.669, 4.593], [7.394, 9.015, 6.456], [7.219, 0.388, 7.465], [8.25, 9.756, 4.016], [1.392, 3.207, 0.254], [0.812, 6.455, 0.7], [8.923, 7.254, 10.646], [5.066, 7.982, 7.709], [6.701, 4.559, 4.695], [0.665, 3.303, 7.811], [4.808, 7.832, 4.837], [4.718, 9.87, 0.689], [4.208, 4.734, 6.535], [2.761, 3.218, 2.457], [10.024, 8.776, 5.626], [1.505, 3.84, 5.193], [5.082, 7.398, 10.505], [2.493, 9.68, 6.13], [1.922, 0.694, 10.606], [7.794, 6.348, 8.119], [9.623, 3.657, 4.718], [3.707, 1.82, 8.927], [5.321, 10.495, 5.618], [10.737, 4.257, 2.053], [10.443, 5.66, 8.006], [2.939, 4.168, 8.923], [8.435, 2.788, 7.978], [1.929, 5.62, 3.132], [7.675, 4.157, 2.345], [0.062, 0.983, 1.586], [2.908, 6.807, 8.85], [4.814, 5.51, 3.146], [4.272, 1.456, 0.774], [10.034, 9.069, 2.145], [2.129, 8.716, 3.755], [2.523, 10.877, 2.563], [2.421, 6.771, 5.482], [3.406, 7.644, 1.741], [8.944, 1.947, 2.611], [5.29, 2.39, 6.487], [4.303, 10.306, 8.178], [9.981, 10.549, 7.581], [5.998, 2.069, 2.847], [7.352, 8.743, 9.583], [8.883, 0.036, 9.961], [10.678, 9.271, 10.329], [2.639, 9.352, 9.849], [6.226, 7.946, 2.351], [8.958, 6.461, 2.527], [3.771, 5.062, 0.352], [7.985, 2.28, 0.206], [7.506, 7.204, 4.5], [10.282, 0.361, 4.682], [6.859, 5.76, 0.716]]}}, "run_times": ["melt and quench on the learned potential PET-MAD-S 1.6 (with VASP's single points, to correct its pressure), 6 runs (100 to 103 atoms): 3,678 to 6,504 s each on 4 vCPUs (AMD EPYC, Intel Xeon).", "r²SCAN+rVV10 relaxation in VASP, 6 runs (100 to 103 atoms): 396 to 1,614 s each on 16 vCPUs (AMD EPYC, Intel Xeon).", "r²SCAN response to a field in VASP, 4 runs (100 to 103 atoms): 1,484 to 3,148 s each on 16 vCPUs (AMD EPYC, Intel Xeon).", "r²SCAN+rVV10 force constants in VASP, 4 runs (100 to 103 atoms): 1,152 to 2,073 s each on 16 vCPUs (AMD EPYC).", "r²SCAN+rVV10 elastic constants in VASP, 6 runs (100 to 103 atoms): 1,629 to 3,327 s each on 16 vCPUs (AMD EPYC, Intel Xeon).", "HSE06 levels in VASP, 4 runs (100 to 103 atoms): 269 to 629 s each on 16 vCPUs (AMD EPYC, Intel Xeon).", "r²SCAN optical spectrum in VASP, 4 runs (100 to 103 atoms): 778 to 1,107 s each on 16 vCPUs (AMD EPYC, Intel Xeon)."]}